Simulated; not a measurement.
{"formula": "Ba2AlGe", "space_group": "P2_1/m", "property": "relaxed structure and formation energy", "method": {"name": "r²SCAN", "program": "dft", "known_error": "On alloys and other crystals with few anions or none in our tests, it missed measured formation enthalpies by 0.05 eV per atom and volumes by 1.5% on average. Its competing phases and elements may have used any of our builds. Put on one zero, their energies agreed within 0.13 meV per atom in nine of ten, but about one magnetic run in fifty ended in another state."}, "notes": ["A learned potential took the relaxation's first steps, and DFT finished it. No distortion of lower symmetry was looked for, except any that an order of spins or orbitals brings, so the crystal may be unstable against one.", "A label such as Ba1 counts that element's sites, in the structure's order.", "The formation energy is relative to bcc Ba, fcc Al and diamond Ge.", "Our list of phases has no other structure of this formula, so none was compared."], "caution": "Some of these results are doubtful; see the notes after them.", "structure": {"cell": {"a": 6.823, "b": 4.391, "c": 9.915, "beta": 107.6}, "sites": [["Ba", "2e", 0.2036, 0.25, 0.4276], ["Ba", "2e", 0.7151, 0.25, 0.9317], ["Al", "2e", 0.6653, 0.25, 0.2764], ["Ge", "2e", 0.1563, 0.25, 0.783]], "relaxed_in": "r²SCAN", "before_relaxation": {"source": "a calculated one from the Alexandria database", "space_group": "P2_1/m", "cell": {"a": 6.914, "b": 4.38, "c": 9.96, "beta": 108.55}, "sites": [["Ba", "2e", 0.2101, 0.25, 0.4297], ["Ba", "2e", 0.7144, 0.25, 0.9284], ["Al", "2e", 0.6706, 0.25, 0.2751], ["Ge", "2e", 0.1572, 0.25, 0.7822]]}}, "values": {"formation_energy_eV_per_atom": -0.504, "energy_above_hull_meV_per_atom": 48, "cohesive_energy_eV_per_atom": 3.39, "band_gap_eV": 0.0, "states_at_fermi_level_per_eV_per_atom": 0.08, "unenhanced_sommerfeld_coefficient_mJ_per_K2_per_mol_of_atoms": 0.18, "density_g_per_cm3": 4.39, "volume_Å3_per_atom": 35.39, "magnetic_order": "antiferromagnetic", "kind_of_order_is_decided_in_this_method": true, "net_moment_μB_per_formula_unit": 0.0, "dimensions_of_bonding": 3, "is_polar": false, "nearest_neighbours_Å": {"Al–Ge": 2.66, "Ba–Ge": 3.48}, "neighbours": {"Ba1": "3 Ge (2 at 3.48 and 1 at 3.63 Å), 4 Al (1 at 3.52, 2 at 3.56 and 1 at 3.88 Å) and 8 Ba at 4.13 to 4.44 Å", "Ba2": "4 Ge (2 at 3.48, 1 at 3.65 and 1 at 3.73 Å), 3 Al (1 at 3.53 and 2 at 3.55 Å) and 8 Ba at 4.20 to 4.39 Å", "Al": "2 Ge at 2.66 Å (111° apart) and 7 Ba at 3.52 to 3.88 Å", "Ge": "2 Al at 2.66 Å (111° apart) and 7 Ba at 3.48 to 3.73 Å"}, "lowest_mixture_of_other_formulas": [{"formula": "Ba3Al2Ge2", "space_group": "Immm", "share_of_atoms": 0.448, "formation_energy_eV_per_atom": -0.586, "structure_is_from": "the Materials Project"}, {"formula": "Ba2Ge", "space_group": "Pnma", "share_of_atoms": 0.366, "formation_energy_eV_per_atom": -0.64, "structure_is_from": "the Materials Project"}, {"formula": "Ba21Al40", "space_group": "P31m", "share_of_atoms": 0.186, "formation_energy_eV_per_atom": -0.298, "structure_is_from": "the Materials Project"}], "energy_above_that_mixture_meV_per_atom": 48}, "notes_on_the_results": {"notes": ["The hull is built from a list of measured and predicted phases of these elements, in the same method. Most of those were relaxed by a learned potential and then loosely by DFT, which in a few left the potential's cell as it was. Unlike the crystal, the competing phases and elements weren't searched for opposed orders of spins that no one atom holds, which could lower some of them.", "The states at the Fermi level are averaged over about 0.1 eV. Its bands overlap so little that this average may be what gives it most of them, so they and the Sommerfeld coefficient are only rough.", "Each spin is spread over several atoms or lies between them. The spin density's absolute value adds up to 0.82 μB per formula unit, and the moments within atomic spheres, without their signs, to 0.15. The state that counts as parallel spins has a net moment of 0.79 μB per formula unit. DFT often gives a metal weak moments that the real one lacks, so this one's may not be real.", "Any gap is under 0.05 eV, as the valence and conduction bands touch or nearly do."]}, "run_times": {"relaxation_and_ground_state": ["The learned potential PET-MAD, first guess at the structure, which DFT may not use (8 atoms): 16 s on 4 vCPUs (AMD EPYC).", "r²SCAN single point, 7 runs (8 atoms): from 17 s (120 k-points, light settings) to 37 s (120 k-points, spin-polarised, light settings) on 4 vCPUs (Intel Xeon), summing to 3.2 min.", "r²SCAN single point, 4 runs (16 atoms, 60 k-points, spin-polarised, light settings): 7 to 25 s each on 16 vCPUs, summing to 49 s.", "r²SCAN relaxation, 5 runs (8 atoms): from 8 s (140 k-points, spin-polarised, 2 steps) to 40 s (324 k-points, spin-polarised, 5 steps) on 16 vCPUs (AMD EPYC), summing to 94 s.", "r²SCAN single point, 28 runs (spin-polarised): from 19 s (8 atoms, 60 k-points, light settings) to 3.5 min (8 atoms, 770 k-points) on 4 vCPUs (Intel Xeon), summing to 26 min.", "r²SCAN single point (8 atoms, 770 k-points, spin-polarised): 10 min on 4 vCPUs (Intel Xeon).", "r²SCAN relaxation (8 atoms, 324 k-points, spin-polarised, 7 steps): 13 min on 4 vCPUs (Intel Xeon).", "r²SCAN single point with band energies, 2 runs (8 atoms, 324 k-points, spin-polarised): 2.8 min (bands at 25 k-points) and 3.0 min (bands at 235 k-points) on 4 vCPUs (Intel Xeon).", "Together these used 4.6 vCPU-hours."]}}